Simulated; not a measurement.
{"formula": "CaSiP2", "space_group": "C2/c", "property": "electric field gradients and quadrupole couplings", "method": {"name": "r²SCAN", "program": "dft", "known_error": "In our tests on 74 crystals, 83 quadrupole couplings of various elements lay typically 10% from the measured ones, and within 25% four times in five, though small ones can be far off."}, "notes": ["The gradients are for atoms at rest. Vzz is the tensor's principal value of largest size. A coupling is the size of eQVzz/h, for the isotope's tabulated quadrupole moment Q (Stone, IAEA, INDC(NDS)-0833, 2021). A site's number counts its element's sites in the structure's order.", "The remaining notes are on the crystal's structure and ground state.", "The gap in r²SCAN is typically 20 to 30% too narrow, by our tests."], "caution": "Some of these results are doubtful; see the notes after them.", "values": {"sites": {"Ca1": {"Vzz_1e21_V_per_m2": 1.25, "asymmetry": 0.23, "Vzz_axis": "towards a neighbouring P", "isotope": "43Ca", "quadrupole_coupling_size_MHz": 1.24, "highest_NQR_line_MHz": 0.264}, "Ca2": {"Vzz_1e21_V_per_m2": -0.79, "asymmetry": 0.43, "Vzz_axis": "at 36° to its shortest bond (to P)", "isotope": "43Ca", "quadrupole_coupling_size_MHz": 0.778, "highest_NQR_line_MHz": 0.164}, "Si1": {"Vzz_1e21_V_per_m2": -0.53, "asymmetry": 0.99}, "Si2": {"Vzz_1e21_V_per_m2": 0.61, "asymmetry": 0.66}, "P1": {"Vzz_1e21_V_per_m2": -6.87, "asymmetry": 0.65}, "P2": {"Vzz_1e21_V_per_m2": -4.43, "asymmetry": 0.96}, "P3": {"Vzz_1e21_V_per_m2": -6.89, "asymmetry": 0.64}, "P4": {"Vzz_1e21_V_per_m2": -6.25, "asymmetry": 0.9}, "P5": {"Vzz_1e21_V_per_m2": -5.45, "asymmetry": 0.98}}}, "structure": {"cell": {"a": 10.233, "b": 10.121, "c": 13.455, "beta": 100.87}, "sites": [["Ca", "8f", 0.0125, 0.1683, 0.388], ["Ca", "8f", 0.2003, 0.4588, 0.1202], ["Si", "8f", 0.1025, 0.1869, 0.6555], ["Si", "8f", 0.1437, 0.4366, 0.843], ["P", "4e", 0, 0.4202, 0.25], ["P", "4e", 0, 0.9425, 0.25], ["P", "8f", 0.0267, 0.332, 0.9451], ["P", "8f", 0.189, 0.0446, 0.5565], ["P", "8f", 0.242, 0.1949, 0.2451]], "relaxed_in": "r²SCAN", "starting_structure": "a calculated one from the Alexandria database"}, "ground_state": {"method": "r²SCAN", "program": "dft", "energy_above_hull_meV_per_atom": 24, "magnetic_order": "none"}, "notes_on_the_results": {"notes": ["Where the asymmetry is near 1, Vzz's sign and axis say little.", "The remaining notes are on the crystal's structure and ground state.", "Another structure of this formula, one from the Materials Project in space group P4_12_12, lies 10 meV per atom below the crystal."]}, "run_times": {"this_property": ["r²SCAN single point with electric field gradients (32 atoms, 64 k-points): 12 s on 16 vCPUs (AMD EPYC)."]}}